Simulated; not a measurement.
{"formula": "Bi(IO3)3", "space_group": "P2_1/c", "property": "electric field gradients and quadrupole couplings", "method": {"name": "r²SCAN", "program": "dft", "known_error": "In our tests on 74 crystals, 83 quadrupole couplings of various elements lay typically 10% from the measured ones, and within 25% four times in five, though small ones can be far off."}, "notes": ["The gradients are for atoms at rest. Vzz is the tensor's principal value of largest size. A coupling is the size of eQVzz/h, for the isotope's tabulated quadrupole moment Q (Stone, IAEA, INDC(NDS)-0833, 2021, and for Bi arXiv:2503.19488). A site's number counts its element's sites in the structure's order. The gradients are calculated with harder PAW data than usual, which can change the gradients at elements other than Bi by about a tenth.", "Spin–orbit coupling is left out, which can move the gradients at and beside Bi and I. In our tests it moved some heavy elements' by next to nothing, and Bi's in Bi₂Se₃ by over half.", "The remaining notes are on the crystal's structure and ground state.", "With spin–orbit coupling a gap in r²SCAN is usually too narrow, so it needn't be nearer the real one than the gap without."], "caution": "Some of these results are doubtful; see the notes after them.", "values": {"sites": {"Bi": {"Vzz_1e21_V_per_m2": 8.09, "asymmetry": 0.94, "Vzz_axis": "at 78° to its shortest bond (to O)", "isotope": "209Bi", "quadrupole_coupling_size_MHz": 82.6, "highest_NQR_line_MHz": 12.7}, "I1": {"Vzz_1e21_V_per_m2": -57.0, "asymmetry": 0.08, "isotope": "127I", "quadrupole_coupling_size_MHz": 949, "highest_NQR_line_MHz": 284}, "I2": {"Vzz_1e21_V_per_m2": -59.4, "asymmetry": 0.12, "isotope": "127I", "quadrupole_coupling_size_MHz": 988, "highest_NQR_line_MHz": 296}, "I3": {"Vzz_1e21_V_per_m2": -56.2, "asymmetry": 0.12, "isotope": "127I", "quadrupole_coupling_size_MHz": 934, "highest_NQR_line_MHz": 279}, "O1": {"Vzz_1e21_V_per_m2": 13.6, "asymmetry": 0.24, "isotope": "17O", "quadrupole_coupling_size_MHz": 8.4, "highest_NQR_line_MHz": 2.49}, "O2": {"Vzz_1e21_V_per_m2": 13.7, "asymmetry": 0.39, "isotope": "17O", "quadrupole_coupling_size_MHz": 8.51, "highest_NQR_line_MHz": 2.48}, "O3": {"Vzz_1e21_V_per_m2": 15.2, "asymmetry": 0.18, "isotope": "17O", "quadrupole_coupling_size_MHz": 9.39, "highest_NQR_line_MHz": 2.8}, "O4": {"Vzz_1e21_V_per_m2": 14.0, "asymmetry": 0.32, "isotope": "17O", "quadrupole_coupling_size_MHz": 8.64, "highest_NQR_line_MHz": 2.54}, "O5": {"Vzz_1e21_V_per_m2": 14.5, "asymmetry": 0.19, "isotope": "17O", "quadrupole_coupling_size_MHz": 9.01, "highest_NQR_line_MHz": 2.68}, "O6": {"Vzz_1e21_V_per_m2": 14.3, "asymmetry": 0.21, "isotope": "17O", "quadrupole_coupling_size_MHz": 8.87, "highest_NQR_line_MHz": 2.64}, "O7": {"Vzz_1e21_V_per_m2": 14.1, "asymmetry": 0.39, "isotope": "17O", "quadrupole_coupling_size_MHz": 8.74, "highest_NQR_line_MHz": 2.55}, "O8": {"Vzz_1e21_V_per_m2": 14.0, "asymmetry": 0.22, "isotope": "17O", "quadrupole_coupling_size_MHz": 8.69, "highest_NQR_line_MHz": 2.58}, "O9": {"Vzz_1e21_V_per_m2": 14.0, "asymmetry": 0.16, "isotope": "17O", "quadrupole_coupling_size_MHz": 8.66, "highest_NQR_line_MHz": 2.58}}}, "structure": {"cell": {"a": 8.887, "b": 6.014, "c": 16.798, "beta": 114.71}, "sites": [["Bi", "4e", 0.1507, 0.2195, 0.1052], ["I", "4e", 0.071, 0.1845, 0.353], ["I", "4e", 0.3565, 0.6416, 0.5211], ["I", "4e", 0.4146, 0.5993, 0.8], ["O", "4e", 0.0611, 0.0539, 0.6991], ["O", "4e", 0.097, 0.6128, 0.6702], ["O", "4e", 0.1082, 0.1003, 0.4629], ["O", "4e", 0.1343, 0.608, 0.4912], ["O", "4e", 0.336, 0.5916, 0.8834], ["O", "4e", 0.3422, 0.1767, 0.2549], ["O", "4e", 0.357, 0.0791, 0.9455], ["O", "4e", 0.3717, 0.0076, 0.6362], ["O", "4e", 0.4028, 0.0255, 0.12]], "relaxed_in": "r²SCAN", "starting_structure": "a measured one from the Crystallography Open Database"}, "ground_state": {"method": "r²SCAN", "program": "dft", "energy_above_hull_meV_per_atom": 0, "magnetic_order": "none"}, "notes_on_the_results": {"notes": ["By Löwdin's projections, Bi's p orbital along the axis of Vzz holds 0.47 electrons, and the two across it 0.49 each on average. These counts move charge from anions to cations, so they compare only between sites with like neighbours, and to about 0.03 electron. In our tests an imbalance of under 0.2 electron followed the gradient poorly.", "Where the asymmetry is near 1, Vzz's sign and axis say little.", "The remaining notes are on the crystal's structure and ground state.", "The ground state's band edges weren't searched for again with spin–orbit coupling, so its gap with that may be too wide.", "Without spin–orbit coupling, a wide gap in r²SCAN of an oxide of Bi is typically within about 10% of the measured edge of absorption."]}, "run_times": {"this_property": ["r²SCAN single point with electric field gradients (52 atoms, 48 k-points, 800 eV cutoff): 1.8 min on 16 vCPUs (Intel Xeon).", "r²SCAN single point (52 atoms, 48 k-points): 47 s on 16 vCPUs (AMD EPYC).", "Together these used 42 vCPU-minutes."]}}